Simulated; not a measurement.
{"formula": "ZrOsP", "space_group": "P-62m", "property": "optical response and colour of a metal", "method": {"name": "r²SCAN", "program": "dft", "known_error": "In our tests on 21 metals, its reflectance near 633 nm missed the measured one by 4 percentage points in the median, but by 19 to 28 in copper, TiN and AuAl₂, and in an earlier test by 38 in VN."}, "notes": ["The spectrum is that of independent particles, without local fields or spin–orbit coupling. The free electrons' damping isn't calculated, but taken as 0.1 eV. The transitions between bands are smeared by 0.1 eV, and their lifetimes, which would smooth peaks and dips, are left out.", "A reflectance is a flat surface's at normal incidence, and the colour is that of its mirror reflection in daylight. They and ε are means over polarisations. The film is free-standing and has that mean ε, and the sunlight is AM1.5G. The sphere is far smaller than the wavelength, and a value for a range is a mean over photon energy.", "The lowest plasmon is taken as the first energy at which ε₁ rises through zero with an ε₂ under 2, or under 5 if that zero is sharp. The strongest peak of energy loss can lie far higher. Over 8 eV ε₁ often grazes zero, so the plasmon can be many eV wide, and another zero could have counted. Its energy hasn't been tested against measurement.", "The remaining notes are on the crystal's structure and ground state.", "A real form can lie above another if it is made at high pressure or temperature. DFT can also misrank two forms, as r²SCAN puts rutile above anatase, and hcp Co above bcc."], "caution": "The crystal's structure or ground state is in some doubt; see the notes after the results.", "values": {"unscreened_plasma_energy_of_free_electrons_eV": 3.08, "least_unscreened_plasma_energy_over_polarisations_eV": 2.16, "polarisation_of_plasmon_and_onset": "along c", "lowest_plasmon_eV": 21.41, "interband_onset_eV": null, "reflectance_percent": {"450 nm": 51, "550 nm": 50, "633 nm": 49, "650 nm": 49}, "permittivity_at_633_nm": {"ε1": 13, "ε2": 20}, "interband_ε2": {"0.5 eV": 24, "0.75 eV": 37, "1 eV": 28, "1.25 eV": 27, "1.5 eV": 20, "2 eV": 20, "3 eV": 21, "5 eV": 11}, "colour_CIELAB": {"L*": 76, "a*": 0, "b*": -1, "C*": 1}, "sunlight_absorbed_by_an_opaque_piece_percent": 48, "daylight_through_a_10_nm_film_percent": 21, "width_of_hyperbolic_range_eV": 0.0, "absorption_of_a_small_sphere_in_water_um2_per_um3": {"400 to 700 nm": 9.4, "700 to 1350 nm": 4.8}, "mean_interband_ε2_from_800_to_2500_nm": 28}, "structure": {"cell": {"a": 6.423, "c": 3.864}, "sites": [["Zr", "3f", 0.4168, 0, 0], ["Os", "3g", 0.7535, 0, 0.5], ["P", "1a", 0, 0, 0], ["P", "2d", "1/3", "2/3", 0.5]], "relaxed_in": "r²SCAN", "starting_structure": "a calculated one from the Materials Project"}, "ground_state": {"method": "r²SCAN", "program": "dft", "energy_above_hull_meV_per_atom": 26, "magnetic_order": "none"}, "notes_on_the_results": {"notes": ["The free electrons' plasma energy is 3.08 eV (2.2 across c and 4.4 along c). The plasmon is given for light polarised along c, where the crystal conducts best. That polarisation's ε₁ first rises through zero at 0.94 eV, but with an ε₂ of 25 that is too damped to count as a plasmon. The lowest zero that is sharp, or has little loss, is the plasmon at 21.41 eV.", "Up to 8 eV, the mean ε₂ of the transitions between bands has a local peak of 23 at 2.8 eV. For light polarised along c, the ε₂ of the transitions between bands is already over 1 at 0.3 eV, the lowest energy that is looked at, so no onset is given. A clear window, in which it stays under 1 just above the plasmon, is looked for only where the plasmon lies under 5 eV.", "At 633 nm, depending on the polarisation, it reflects 48% across c and 53% along c, a contrast of 5 points.", "The absorption of a small sphere of it in water has no strong, clear peak between 0.5 and 5 eV, but rises to 44 μm² per μm³ by 5 eV. The sphere's plasmon needs ε₁ near −3.5 and a small ε₂.", "From 4.35 eV to 5.26 eV, ε₁ is negative for one polarisation and positive for another, and that is the widest of several such stretches. But to count as hyperbolic it has to be larger in size than ε₂ in both, and no such range is 0.05 eV wide. Within that stretch it comes nearest at 4.92 eV, where ε is −2.0 + 12i across c and 2.1 + 11i along c.", "The remaining notes are on the crystal's structure and ground state.", "Another structure of this formula, one from the Materials Project in space group Pnma, lies 15 meV per atom below the crystal."]}, "run_times": {"this_property": ["r²SCAN single point with independent-particle optics (9 atoms, 539 k-points, 124 bands, k·p interpolation between the k-points): 83 s on 4 vCPUs (AMD EPYC)."]}}